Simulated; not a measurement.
{"material": "amorphous Ga₆₄In₃₆ oxide", "family": "amorphous oxide semiconductors", "design": {"base": "In", "second": "Ga", "second_percent": 64, "third": null, "third_percent": 0, "fourth": null, "fourth_percent": 0}, "nominal_atomic_percent": {"Ga": 25.6, "In": 14.4, "O": 60.0}, "method": "One cell of this glass, which learned potentials quenched from the melt and DFT then relaxed. One cell's values scatter about the glass's. Springs kept the hot anions from pairing. So fast a quench leaves more disorder than a real glass has, and the composition may really crystallise or unmix. VASP then calculated the cells in r²SCAN+rVV10 at one k-point, without spin. A cell counts as relaxed if no force is over 0.15 eV/Å. A learned potential proposes how the ions follow a strain or a field, and directions in which it slides are pinned. That can leave one cell's modulus a fifth too high. The moduli are Voigt's averages, an upper bound. Neighbours are counted within 1.32 times the cation's usual distance to its three nearest anions, and their means are over the cations. The mean bond length averages each kind of bond's median. The formation energy is from the elements' crystals and molecules, whose runs had their own cutoff and k-meshes, with no correction. The electrons' responses are plain r²SCAN's. The spectrum is of independent electrons on a finer mesh, with the empty bands raised by HSE06's shift. Tauc's line is fitted where α is 30,000 to 200,000 per cm, and no gap is given where it ends well below the cells' lowest transitions. The index is at 633 nm, from ε∞ in a finite field, with that spectrum's dispersion.", "check_against_measurements": {"summary": "Against measurements on dense films and bulk glasses of oxides and oxynitrides, this method's mean error, and its root-mean-square error in a change, were: density 1% low and 5% (45 cases); Young's modulus 18% low and 21% (29 cases); index 1% high and 3% (34 cases); dielectric constant κ 3% low and 37% (76 cases); Tauc gap 13% low and 23% (31 cases, and 1 with no value). Over amorphous materials of all sorts, they were 1% high and 2% for 50 bond lengths, and 1% high and 13% for 53 coordination numbers. No formation energy or thermal conductivity was compared.", "properties": {"density": {"bar": "met", "least_change_taken_as_resolved": "12%"}, "Young's modulus": {"bar": "missed, with an error in a change of 21% (23% among films), against a bar of 11% and 64% for predicting no change", "least_change_taken_as_resolved": "26%"}, "refractive index": {"bar": "missed, with an error in a change of 4.1% among films, against a bar of 3.5% and 19% for predicting no change", "least_change_taken_as_resolved": "7%"}, "dielectric constant κ": {"bar": "missed, with an error in a change of 37% (45% among films), against a bar of 15% and 90% for predicting no change", "least_change_taken_as_resolved": "57%"}, "mean bond length": {"bar": "missed, with an error in a change of 2.7% among films, against a bar of 2% and 22% for predicting no change", "least_change_taken_as_resolved": "4%"}, "mean coordination number": {"bar": "missed, with an error in a change of 13% (15% among films), against a bar of 10% and 69% for predicting no change", "least_change_taken_as_resolved": "17%"}}}, "atoms_in_the_cell": {"Ga": 26, "In": 14, "O": 60}, "density_g_per_cm3": 5.961, "youngs_modulus_gpa": 123.118, "mean_coordination": 5.0, "mean_bond_length_angstrom": 1.995, "formation_energy_ev_per_atom": -1.929, "bulk_modulus_gpa": 119.325, "shear_modulus_gpa": 46.354, "failures": [], "structure_from_the_learned_potential": {"cubic_cell_side_angstrom": 10.711, "positions_angstrom": {"Ga": [[6.492, 0.281, 4.101], [10.65, 9.035, 4.542], [8.004, 5.98, 3.344], [3.076, 7.441, 10.076], [2.288, 3.846, 4.246], [7.401, 4.408, 9.98], [6.675, 2.735, 7.292], [3.424, 8.359, 1.844], [4.412, 4.753, 9.189], [4.754, 5.773, 3.577], [1.806, 3.618, 9.913], [9.147, 2.654, 4.372], [6.772, 8.864, 2.092], [6.524, 7.757, 9.41], [5.663, 6.109, 0.901], [10.504, 0.469, 1.945], [5.654, 2.888, 4.249], [6.768, 1.779, 1.3], [1.195, 1.138, 5.344], [1.804, 6.566, 4.295], [8.036, 10.459, 10.104], [3.377, 1.847, 7.769], [5.568, 10.395, 7.295], [2.206, 5.353, 1.29], [10.428, 5.707, 9.423], [4.38, 3.403, 1.209]], "In": [[10.115, 3.116, 7.922], [2.253, 9.356, 7.202], [4.15, 8.563, 4.774], [4.651, 0.003, 10.21], [9.567, 8.347, 1.084], [9.963, 8.422, 8.153], [2.151, 6.018, 7.348], [7.333, 8.199, 5.638], [9.775, 3.742, 1.46], [8.879, 0.249, 6.706], [10.039, 5.672, 5.613], [6.031, 5.627, 6.705], [1.168, 0.302, 9.913], [3.196, 0.91, 2.628]], "O": [[9.052, 4.537, 9.092], [6.382, 5.616, 2.68], [7.263, 6.207, 10.554], [1.953, 2.071, 6.689], [3.353, 9.654, 3.131], [5.245, 1.518, 7.499], [4.849, 1.184, 4.198], [4.113, 5.378, 7.488], [8.474, 9.836, 8.449], [0.487, 10.111, 8.122], [0.955, 4.575, 8.44], [7.489, 8.838, 0.181], [10.475, 6.574, 7.475], [6.263, 9.103, 3.983], [3.379, 7.093, 3.45], [6.931, 10.359, 6.054], [6.331, 3.745, 5.776], [2.134, 7.243, 1.053], [6.405, 4.221, 8.363], [4.9, 6.866, 9.874], [9.744, 10.467, 0.299], [3.041, 0.295, 8.782], [6.678, 0.938, 10.335], [7.454, 1.886, 4.407], [4.115, 5.292, 1.78], [1.346, 10.017, 5.282], [1.928, 2.07, 3.894], [3.367, 9.222, 0.142], [9.694, 3.673, 5.903], [1.492, 0.538, 1.262], [9.134, 4.502, 3.326], [2.135, 7.768, 8.559], [8.292, 1.962, 7.726], [3.438, 3.092, 9.076], [4.438, 1.416, 1.014], [10.282, 9.566, 2.803], [0.369, 4.883, 0.377], [2.507, 3.402, 0.991], [10.056, 1.165, 5.25], [6.997, 7.323, 7.615], [2.43, 7.588, 5.849], [8.001, 3.126, 0.569], [5.277, 7.883, 1.652], [0.084, 7.209, 4.269], [9.348, 9.012, 5.905], [5.484, 4.233, 10.657], [9.869, 2.03, 2.636], [2.8, 5.443, 10.028], [1.565, 5.076, 3.038], [0.498, 2.246, 9.559], [8.089, 6.308, 5.171], [5.424, 6.833, 5.108], [1.535, 5.046, 5.522], [5.7, 9.478, 8.866], [4.125, 4.131, 4.288], [4.107, 9.814, 6.39], [5.847, 2.992, 2.378], [8.251, 7.667, 2.527], [10.144, 7.451, 10.043], [7.025, 0.104, 2.244]]}}, "structure_relaxed_by_dft": {"cubic_cell_side_angstrom": 10.686, "positions_angstrom": {"Ga": [[6.466, 0.277, 4.092], [10.615, 9.007, 4.532], [7.99, 5.969, 3.338], [3.062, 7.426, 10.046], [2.262, 3.836, 4.237], [7.406, 4.397, 9.963], [6.674, 2.733, 7.279], [3.398, 8.351, 1.832], [4.424, 4.748, 9.163], [4.733, 5.767, 3.57], [1.807, 3.594, 9.904], [9.119, 2.644, 4.364], [6.767, 8.847, 2.075], [6.535, 7.746, 9.394], [5.657, 6.1, 0.894], [10.483, 0.473, 1.943], [5.641, 2.887, 4.252], [6.774, 1.789, 1.303], [1.176, 1.126, 5.336], [1.782, 6.548, 4.282], [8.035, 10.455, 10.077], [3.358, 1.851, 7.751], [5.555, 10.376, 7.284], [2.184, 5.35, 1.282], [10.407, 5.69, 9.368], [4.374, 3.399, 1.213]], "In": [[10.138, 3.063, 7.904], [2.245, 9.341, 7.186], [4.13, 8.556, 4.753], [4.648, 0.012, 10.187], [9.576, 8.311, 1.081], [9.926, 8.397, 8.121], [2.15, 5.999, 7.327], [7.311, 8.183, 5.624], [9.79, 3.744, 1.468], [8.855, 0.244, 6.693], [9.997, 5.635, 5.604], [6.031, 5.626, 6.686], [1.175, 0.264, 9.905], [3.187, 0.929, 2.622]], "O": [[9.044, 4.495, 9.051], [6.363, 5.612, 2.672], [7.276, 6.207, 10.531], [1.881, 2.071, 6.715], [3.351, 9.649, 3.117], [5.227, 1.53, 7.465], [4.818, 1.183, 4.192], [4.105, 5.356, 7.45], [8.434, 9.799, 8.421], [0.472, 10.094, 8.095], [0.973, 4.541, 8.411], [7.485, 8.829, 0.186], [10.449, 6.548, 7.451], [6.243, 9.072, 3.96], [3.353, 7.084, 3.429], [6.912, 10.338, 6.032], [6.333, 3.755, 5.763], [2.081, 7.246, 1.047], [6.391, 4.228, 8.347], [4.894, 6.842, 9.832], [9.744, 10.447, 0.288], [3.034, 0.283, 8.749], [6.666, 0.958, 10.299], [7.426, 1.88, 4.406], [4.089, 5.291, 1.767], [1.355, 9.979, 5.266], [1.912, 2.06, 3.893], [3.334, 9.216, 0.121], [9.677, 3.636, 5.903], [1.505, 0.543, 1.272], [9.125, 4.489, 3.335], [2.114, 7.752, 8.53], [8.283, 1.948, 7.73], [3.451, 3.079, 9.077], [4.438, 1.416, 1.013], [10.265, 9.538, 2.79], [0.378, 4.891, 0.37], [2.494, 3.382, 1.016], [10.013, 1.125, 5.211], [7.009, 7.31, 7.599], [2.417, 7.569, 5.834], [8.007, 3.133, 0.592], [5.256, 7.881, 1.622], [0.053, 7.178, 4.253], [9.318, 8.977, 5.897], [5.494, 4.231, 10.646], [9.846, 2.034, 2.633], [2.799, 5.433, 10.005], [1.525, 5.057, 3.022], [0.507, 2.215, 9.569], [8.043, 6.274, 5.179], [5.395, 6.829, 5.101], [1.514, 5.028, 5.514], [5.682, 9.449, 8.854], [4.103, 4.121, 4.277], [4.096, 9.791, 6.377], [5.84, 2.999, 2.384], [8.246, 7.646, 2.522], [10.118, 7.432, 10.006], [7.039, 0.112, 2.237]]}}, "run_times": ["melt and quench on the learned potential PET-MAD-S 1.6 (with VASP's single points, to correct its pressure), 6 runs (100 atoms): 1,881 to 4,618 s each on 16 vCPUs (AMD EPYC, Intel Xeon).", "r²SCAN+rVV10 relaxation in VASP, 6 runs (100 atoms): 2,451 to 4,849 s each on 16 vCPUs (AMD EPYC, Intel Xeon).", "r²SCAN response to a field in VASP, 4 runs (100 atoms): 2,517 to 3,810 s each on 16 vCPUs (AMD EPYC).", "r²SCAN+rVV10 force constants in VASP, 4 runs (100 atoms): 1,405 to 2,334 s each on 16 vCPUs (AMD EPYC, Intel Xeon).", "r²SCAN+rVV10 elastic constants in VASP, 6 runs (100 atoms): 2,287 to 12,126 s each on 16 vCPUs (AMD EPYC, Intel Xeon).", "HSE06 levels in VASP, 4 runs (100 atoms): 292 to 417 s each on 16 vCPUs (AMD EPYC).", "r²SCAN optical spectrum in VASP, 4 runs (100 atoms): 1,908 to 2,230 s each on 16 vCPUs (AMD EPYC)."]}